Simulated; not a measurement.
{"material": "amorphous Al₂O₃ on Ge", "family": "amorphous insulators on silicon, germanium and other cubic channels", "design": {"channel": "Ge", "host": "Al", "guest": "Al", "share": 0.3, "nitrogen": 0}, "what": "one periodic stack of amorphous Al₂O₃ and Ge(001), with two interfaces", "formula": "Al60Ge88O106", "method": "A stack is periodic, with two abrupt interfaces on Ge(001), and has no native oxide, interlayer, hydrogen or fixed charge. The insulator has just enough extra anions to take the electrons of the faces' cut bonds. The insulator was melted and quenched between the faces by the learned potential PET-MAD, with every mass set to 25 u, under restraints that keep the channel whole, its back bonds free of anions, the anions apart and the film unpolarised. Then r²SCAN relaxed it for up to about eight steps at one k-point, with the channel's inner planes held, and lined up the two sides by the potentials at their atoms. The insulator's edges are medians over 6 cells of the glass alone, which PET-MAD quenched and r²SCAN relaxed. They are from PBE0 with 1/ε∞ of exact exchange, in one snapshot of PET-MAD's zero-point and 300 K vibrations. The channel's edges are HSE06's at r²SCAN's lattice, with the valence edge raised as spin–orbit coupling raises r²SCAN's. The code is our DFT code, but for the channel's lattice and spin–orbit shift and the glass's ε∞, which are VASP's.", "check_against_measurements": {"summary": "This method failed its check, against internal photoemission from one group on 12 channels and photoemission from seven groups on silicon. Between channels, a change in the insulator's conduction edge over the channel's valence edge was 0.68 eV off (root mean square), where 0.5 was allowed and predicting no change gives 0.70. A change of insulator was 0.69 eV off for electrons, against 0.64, and 0.87 for holes, against 0.92. Without silica, both were about twice as far off as predicting no change. Against internal photoemission, the conduction edges of insulators other than silica lay 0.5 eV too low on silicon, on average, and 0.5 eV too high on germanium. Barriers for holes were 0.7 eV too high on average, and Al₂O₃'s and HfO₂'s on silicon 0.9 to 2.3 eV too high. Nine of the alloy channels weren't compared, SiGe among them. The channel's gap, which the barrier for electrons subtracts, is unchecked, as are the density, the permittivity and the bonds.", "properties": {}}, "caveats": ["The potential feels no long-range field, and it sets where the ions near the interface end up, and so the interface's dipole. Melting eight pairs again in r²SCAN moved their mean barriers by up to 0.7 eV, and the standard errors leave that out.", "A stack has a gap if r²SCAN gives it over 0.3 eV at its one k-point. The others are averaged in, and the mean is unsound if they are the majority.", "By our own rule, a cell is partly crystallised if its cations' strongest Bragg peak is over half a perfect crystal's. Glassy ones have 0.15 to 0.4 of it, and some lie between.", "The hybrid's gaps of these glasses can miss those of real films by about 2 eV either way. Silica's is 9.9 eV against a measured 8.9 (Afanas'ev and Stesmans, 2000)."], "against_photoemission": "In this design's mean, the insulator's conduction edge over the channel's valence edge is 0.47 eV above one group's measured value, and the barrier for holes is 0.73 eV above what follows from that group's gap of the insulator.", "this_stack": {"electron_barrier_ev": 2.358, "hole_barrier_ev": 4.273, "r2scan_gap_at_one_k_point_ev": 0.843}, "mean_of_all_stacks": {"electron_barrier_ev": 2.698, "hole_barrier_ev": 3.934, "percent_with_a_gap": 90.0}, "partly_crystallised": false, "strongest_bragg_peak_of_the_cations": 0.295, "mean_atom_of_the_channel_faces": {"bonds_to_insulator_anions": 2.0, "bonds_to_insulator_cations": 0.0, "bonds_along_the_face": 0.0, "share_with_under_four_bonds": 0.0}, "largest_force_left_ev_angstrom": 0.087, "quench_ps": 13.8, "structure_from_learned_potential": {"lattice_angstrom": [[11.361, 0.0, 0.0], [0.0, 11.361, 0.0], [0.0, 0.0, 31.503]], "sites_fractional": [["Ge", 0.0207, 0.9807, 0.4525], ["Ge", 0.2598, 0.2723, 0.4466], ["Ge", 0.9843, 0.4968, 0.4503], ["Ge", 0.284, 0.7768, 0.4492], ["Ge", 0.4859, 0.9989, 0.453], ["Ge", 0.7952, 0.2718, 0.4576], ["Ge", 0.4822, 0.4746, 0.4517], ["Ge", 0.7858, 0.808, 0.447], ["Ge", 0.1234, 0.3886, 0.4046], ["Ge", 0.3721, 0.1273, 0.4057], ["Ge", 0.139, 0.8693, 0.4021], ["Ge", 0.3882, 0.6265, 0.4072], ["Ge", 0.6374, 0.3696, 0.4112], ["Ge", 0.8974, 0.1312, 0.4101], ["Ge", 0.6308, 0.8994, 0.4044], ["Ge", 0.8695, 0.6349, 0.4079], ["Ge", 0.0077, 0.2557, 0.3609], ["Ge", 0.2535, 0.0043, 0.3594], ["Ge", 0.0002, 0.7482, 0.3611], ["Ge", 0.2545, 0.5089, 0.3614], ["Ge", 0.5051, 0.251, 0.3631], ["Ge", 0.7615, 0.0157, 0.361], ["Ge", 0.5092, 0.7572, 0.3621], ["Ge", 0.7489, 0.5029, 0.3631], ["Ge", 0.125, 0.125, 0.3156], ["Ge", 0.375, 0.375, 0.3156], ["Ge", 0.125, 0.625, 0.3156], ["Ge", 0.375, 0.875, 0.3156], ["Ge", 0.625, 0.125, 0.3156], ["Ge", 0.875, 0.375, 0.3156], ["Ge", 0.625, 0.625, 0.3156], ["Ge", 0.875, 0.875, 0.3156], ["Ge", 0.0, 0.0, 0.2705], ["Ge", 0.25, 0.25, 0.2705], ["Ge", 0.0, 0.5, 0.2705], ["Ge", 0.25, 0.75, 0.2705], ["Ge", 0.5, 0.0, 0.2705], ["Ge", 0.75, 0.25, 0.2705], ["Ge", 0.5, 0.5, 0.2705], ["Ge", 0.75, 0.75, 0.2705], ["Ge", 0.125, 0.375, 0.2254], ["Ge", 0.375, 0.125, 0.2254], ["Ge", 0.125, 0.875, 0.2254], ["Ge", 0.375, 0.625, 0.2254], ["Ge", 0.625, 0.375, 0.2254], ["Ge", 0.875, 0.125, 0.2254], ["Ge", 0.625, 0.875, 0.2254], ["Ge", 0.875, 0.625, 0.2254], ["Ge", 0.0, 0.25, 0.1803], ["Ge", 0.25, 0.0, 0.1803], ["Ge", 0.0, 0.75, 0.1803], ["Ge", 0.25, 0.5, 0.1803], ["Ge", 0.5, 0.25, 0.1803], ["Ge", 0.75, 0.0, 0.1803], ["Ge", 0.5, 0.75, 0.1803], ["Ge", 0.75, 0.5, 0.1803], ["Ge", 0.125, 0.125, 0.1352], ["Ge", 0.375, 0.375, 0.1352], ["Ge", 0.125, 0.625, 0.1352], ["Ge", 0.375, 0.875, 0.1352], ["Ge", 0.625, 0.125, 0.1352], ["Ge", 0.875, 0.375, 0.1352], ["Ge", 0.625, 0.625, 0.1352], ["Ge", 0.875, 0.875, 0.1352], ["Ge", 0.0043, 0.995, 0.0889], ["Ge", 0.2485, 0.256, 0.09], ["Ge", 0.0038, 0.4928, 0.0888], ["Ge", 0.2541, 0.7517, 0.09], ["Ge", 0.5033, 0.9951, 0.0907], ["Ge", 0.7609, 0.2452, 0.0882], ["Ge", 0.5078, 0.494, 0.0899], ["Ge", 0.7534, 0.75, 0.0875], ["Ge", 0.1247, 0.3697, 0.0397], ["Ge", 0.3842, 0.1329, 0.0513], ["Ge", 0.1435, 0.885, 0.0435], ["Ge", 0.3872, 0.6281, 0.0482], ["Ge", 0.6438, 0.3789, 0.0441], ["Ge", 0.8824, 0.1131, 0.0412], ["Ge", 0.626, 0.8769, 0.0424], ["Ge", 0.8895, 0.6248, 0.0443], ["Ge", 0.0351, 0.2049, 0.9955], ["Ge", 0.269, 0.0259, 0.0002], ["Ge", 0.0302, 0.7424, 0.0029], ["Ge", 0.2408, 0.5306, 0.0052], ["Ge", 0.5274, 0.2334, 0.0072], ["Ge", 0.7271, 0.0177, 0.995], ["Ge", 0.5227, 0.7288, 0.9986], ["Ge", 0.7499, 0.5227, 0.9964], ["O", 0.2253, 0.5178, 0.6439], ["O", 0.2052, 0.759, 0.4979], ["O", 0.1202, 0.0027, 0.5025], ["O", 0.9331, 0.5221, 0.7215], ["O", 0.3381, 0.9303, 0.8771], ["Al", 0.0728, 0.5782, 0.7258], ["O", 0.1306, 0.264, 0.8835], ["O", 0.5369, 0.2073, 0.8192], ["O", 0.8898, 0.8844, 0.8776], ["O", 0.3764, 0.9861, 0.9634], ["Al", 0.1592, 0.8019, 0.7801], ["O", 0.3452, 0.3715, 0.5864], ["O", 0.0541, 0.5784, 0.488], ["Al", 0.134, 0.1426, 0.5292], ["Al", 0.4813, 0.024, 0.7458], ["O", 0.4743, 0.7505, 0.9465], ["O", 0.3644, 0.7531, 0.6307], ["O", 0.713, 0.0592, 0.5635], ["O", 0.8971, 0.3737, 0.8793], ["Al", 0.2662, 0.6604, 0.6631], ["O", 0.1845, 0.4775, 0.7248], ["Al", 0.557, 0.5752, 0.5467], ["O", 0.0835, 0.1582, 0.7969], ["O", 0.6229, 0.1304, 0.9817], ["Al", 0.5558, 0.7053, 0.9009], ["Al", 0.7879, 0.2089, 0.648], ["O", 0.4573, 0.297, 0.9635], ["O", 0.6852, 0.8013, 0.4883], ["O", 0.0206, 0.9263, 0.6817], ["Al", 0.6634, 0.9869, 0.6105], ["Al", 0.2551, 0.3252, 0.8566], ["Al", 0.1689, 0.9674, 0.6954], ["O", 0.4864, 0.9116, 0.709], ["Al", 0.3105, 0.0207, 0.6043], ["Al", 0.0848, 0.6659, 0.5327], ["O", 0.1144, 0.9804, 0.8588], ["Al", 0.6749, 0.4483, 0.8995], ["O", 0.6812, 0.8539, 0.7988], ["O", 0.7637, 0.1976, 0.5061], ["O", 0.188, 0.5892, 0.5617], ["O", 0.2033, 0.2371, 0.4959], ["Al", 0.4986, 0.3574, 0.5954], ["O", 0.2714, 0.2869, 0.6652], ["Al", 0.0059, 0.1836, 0.7064], ["Al", 0.3956, 0.4986, 0.9111], ["Al", 0.6797, 0.7573, 0.5389], ["Al", 0.6597, 0.1862, 0.8563], ["O", 0.8593, 0.2291, 0.6002], ["Al", 0.5474, 0.8536, 0.8338], ["O", 0.2358, 0.4274, 0.8183], ["O", 0.6302, 0.2962, 0.8961], ["O", 0.9922, 0.192, 0.5415], ["Al", 0.8362, 0.5721, 0.5722], ["O", 0.9177, 0.4491, 0.5727], ["Al", 0.1827, 0.6136, 0.9215], ["O", 0.3799, 0.8896, 0.4703], ["O", 0.9295, 0.6845, 0.5535], ["O", 0.3792, 0.3625, 0.4603], ["O", 0.927, 0.9883, 0.5907], ["O", 0.0202, 0.8495, 0.8039], ["O", 0.6441, 0.6337, 0.9879], ["O", 0.957, 0.2379, 0.9502], ["O", 0.282, 0.1754, 0.8387], ["Al", 0.9643, 0.9684, 0.8381], ["O", 0.1362, 0.1093, 0.7174], ["O", 0.5282, 0.73, 0.5554], ["O", 0.9189, 0.2536, 0.7474], ["Al", 0.6251, 0.3794, 0.6922], ["O", 0.0794, 0.667, 0.7699], ["Al", 0.4785, 0.5763, 0.733], ["Al", 0.9285, 0.4996, 0.9071], ["Al", 0.4347, 0.8205, 0.5862], ["O", 0.639, 0.3414, 0.7435], ["O", 0.3463, 0.0737, 0.7719], ["Al", 0.8972, 0.3796, 0.7117], ["Al", 0.1964, 0.884, 0.5308], ["O", 0.7545, 0.9604, 0.9456], ["O", 0.5644, 0.8941, 0.8906], ["O", 0.713, 0.513, 0.8533], ["O", 0.0279, 0.3262, 0.6823], ["Al", 0.221, 0.4698, 0.5896], ["O", 0.7859, 0.4876, 0.9412], ["Al", 0.9828, 0.7768, 0.6852], ["Al", 0.7822, 0.6437, 0.8532], ["O", 0.7087, 0.6017, 0.5402], ["O", 0.5179, 0.9361, 0.6082], ["O", 0.5918, 0.6708, 0.7496], ["Al", 0.3737, 0.2863, 0.7093], ["Al", 0.6261, 0.1568, 0.5304], ["Al", 0.7214, 0.005, 0.7984], ["O", 0.5349, 0.0729, 0.4979], ["Al", 0.3521, 0.6501, 0.8298], ["O", 0.3764, 0.5777, 0.7813], ["O", 0.4176, 0.4276, 0.7266], ["O", 0.5443, 0.5096, 0.5971], ["O", 0.5706, 0.2709, 0.56], ["Al", 0.5112, 0.1597, 0.6537], ["O", 0.1549, 0.1144, 0.9769], ["Al", 0.4815, 0.2558, 0.9115], ["Al", 0.9055, 0.9767, 0.6478], ["O", 0.2512, 0.7706, 0.8226], ["Al", 0.8615, 0.1152, 0.5607], ["O", 0.7048, 0.7445, 0.886], ["O", 0.9052, 0.8893, 0.4734], ["Al", 0.9151, 0.1809, 0.8004], ["Al", 0.9435, 0.7362, 0.7785], ["Al", 0.9376, 0.8269, 0.5782], ["Al", 0.7535, 0.7721, 0.6332], ["Al", 0.2146, 0.1525, 0.7661], ["Al", 0.6179, 0.5874, 0.639], ["Al", 0.4158, 0.0984, 0.8273], ["O", 0.3975, 0.1474, 0.6164], ["O", 0.1107, 0.6854, 0.6849], ["O", 0.2734, 0.2864, 0.7516], ["O", 0.639, 0.0789, 0.7579], ["O", 0.755, 0.8287, 0.5791], ["O", 0.532, 0.3173, 0.6509], ["Al", 0.9706, 0.7716, 0.905], ["Al", 0.7179, 0.7366, 0.7626], ["Al", 0.2106, 0.8598, 0.868], ["O", 0.1573, 0.6575, 0.9824], ["Al", 0.2931, 0.4418, 0.7673], ["O", 0.8891, 0.3887, 0.474], ["Al", 0.6401, 0.2276, 0.7766], ["O", 0.3858, 0.6692, 0.7002], ["Al", 0.4684, 0.792, 0.6771], ["O", 0.4939, 0.9725, 0.8074], ["O", 0.9564, 0.1382, 0.8583], ["O", 0.07, 0.5129, 0.9244], ["Al", 0.1301, 0.1339, 0.8507], ["O", 0.5911, 0.5253, 0.6871], ["O", 0.4745, 0.1154, 0.8894], ["O", 0.916, 0.7833, 0.6349], ["O", 0.1286, 0.3394, 0.5984], ["O", 0.3213, 0.9109, 0.5631], ["O", 0.4882, 0.715, 0.8476], ["O", 0.544, 0.5402, 0.9109], ["O", 0.7562, 0.9243, 0.6513], ["O", 0.1294, 0.7584, 0.9004], ["O", 0.2528, 0.9714, 0.6508], ["O", 0.7642, 0.6124, 0.6221], ["O", 0.8756, 0.0255, 0.7938], ["Al", 0.7312, 0.9104, 0.8944], ["O", 0.2976, 0.5182, 0.9531], ["O", 0.2027, 0.8752, 0.7366], ["O", 0.898, 0.1188, 0.6729], ["Al", 0.9783, 0.2574, 0.8963], ["O", 0.4908, 0.5205, 0.5039], ["O", 0.7761, 0.3421, 0.6766], ["Al", 0.2677, 0.2472, 0.6084], ["O", 0.7084, 0.0355, 0.8558], ["O", 0.6016, 0.7393, 0.6506], ["Al", 0.1678, 0.3977, 0.6759], ["O", 0.3052, 0.5975, 0.8814], ["O", 0.7615, 0.2253, 0.8134], ["O", 0.9479, 0.7827, 0.9591], ["O", 0.3806, 0.3575, 0.8884], ["O", 0.8721, 0.7663, 0.7286], ["Al", 0.4406, 0.974, 0.9131], ["O", 0.6573, 0.1239, 0.6423], ["O", 0.0861, 0.8211, 0.5608], ["O", 0.8194, 0.6753, 0.8004], ["O", 0.2105, 0.1227, 0.5778], ["O", 0.4626, 0.1577, 0.7065], ["Al", 0.9795, 0.3165, 0.579], ["O", 0.9154, 0.64, 0.8818]]}, "structure_after_r2scan": {"lattice_angstrom": [[11.361, 0.0, 0.0], [0.0, 11.361, 0.0], [0.0, 0.0, 31.503]], "sites_fractional": [["Ge", 0.0045, 0.967, 0.4512], ["Ge", 0.2482, 0.2606, 0.4464], ["Ge", 0.9716, 0.4877, 0.4492], ["Ge", 0.2806, 0.7719, 0.4485], ["Ge", 0.4791, 0.9945, 0.4495], ["Ge", 0.7844, 0.2614, 0.4585], ["Ge", 0.4663, 0.4635, 0.4516], ["Ge", 0.771, 0.7931, 0.4456], ["Ge", 0.1188, 0.3848, 0.4053], ["Ge", 0.3621, 0.121, 0.4042], ["Ge", 0.1334, 0.8632, 0.4023], ["Ge", 0.3813, 0.62, 0.4071], ["Ge", 0.629, 0.3644, 0.4128], ["Ge", 0.8905, 0.1252, 0.4109], ["Ge", 0.6269, 0.8951, 0.4032], ["Ge", 0.8627, 0.6264, 0.4063], ["Ge", 0.0032, 0.2515, 0.361], ["Ge", 0.2462, 0.9977, 0.3582], ["Ge", 0.9958, 0.7434, 0.3605], ["Ge", 0.2499, 0.5043, 0.3606], ["Ge", 0.4993, 0.247, 0.3629], ["Ge", 0.7583, 0.0113, 0.3603], ["Ge", 0.5048, 0.7522, 0.3618], ["Ge", 0.7422, 0.4958, 0.3622], ["Ge", 0.125, 0.125, 0.3156], ["Ge", 0.375, 0.375, 0.3156], ["Ge", 0.125, 0.625, 0.3156], ["Ge", 0.375, 0.875, 0.3156], ["Ge", 0.625, 0.125, 0.3156], ["Ge", 0.875, 0.375, 0.3156], ["Ge", 0.625, 0.625, 0.3156], ["Ge", 0.875, 0.875, 0.3156], ["Ge", 0.0, 0.0, 0.2705], ["Ge", 0.25, 0.25, 0.2705], ["Ge", 0.0, 0.5, 0.2705], ["Ge", 0.25, 0.75, 0.2705], ["Ge", 0.5, 0.0, 0.2705], ["Ge", 0.75, 0.25, 0.2705], ["Ge", 0.5, 0.5, 0.2705], ["Ge", 0.75, 0.75, 0.2705], ["Ge", 0.125, 0.375, 0.2254], ["Ge", 0.375, 0.125, 0.2254], ["Ge", 0.125, 0.875, 0.2254], ["Ge", 0.375, 0.625, 0.2254], ["Ge", 0.625, 0.375, 0.2254], ["Ge", 0.875, 0.125, 0.2254], ["Ge", 0.625, 0.875, 0.2254], ["Ge", 0.875, 0.625, 0.2254], ["Ge", 0.0, 0.25, 0.1803], ["Ge", 0.25, 0.0, 0.1803], ["Ge", 0.0, 0.75, 0.1803], ["Ge", 0.25, 0.5, 0.1803], ["Ge", 0.5, 0.25, 0.1803], ["Ge", 0.75, 0.0, 0.1803], ["Ge", 0.5, 0.75, 0.1803], ["Ge", 0.75, 0.5, 0.1803], ["Ge", 0.125, 0.125, 0.1352], ["Ge", 0.375, 0.375, 0.1352], ["Ge", 0.125, 0.625, 0.1352], ["Ge", 0.375, 0.875, 0.1352], ["Ge", 0.625, 0.125, 0.1352], ["Ge", 0.875, 0.375, 0.1352], ["Ge", 0.625, 0.625, 0.1352], ["Ge", 0.875, 0.875, 0.1352], ["Ge", 0.0007, 0.9967, 0.0894], ["Ge", 0.2463, 0.2556, 0.0899], ["Ge", 0.0002, 0.494, 0.0892], ["Ge", 0.2513, 0.7526, 0.0904], ["Ge", 0.5003, 0.9961, 0.091], ["Ge", 0.7586, 0.2462, 0.0886], ["Ge", 0.5048, 0.4962, 0.0908], ["Ge", 0.7496, 0.7501, 0.0878], ["Ge", 0.1167, 0.3679, 0.0398], ["Ge", 0.3759, 0.127, 0.05], ["Ge", 0.1344, 0.8819, 0.0437], ["Ge", 0.3795, 0.6245, 0.0483], ["Ge", 0.6374, 0.3792, 0.045], ["Ge", 0.8738, 0.1102, 0.0411], ["Ge", 0.6171, 0.873, 0.0423], ["Ge", 0.8805, 0.6211, 0.0438], ["Ge", 0.0221, 0.2057, 0.9959], ["Ge", 0.2527, 0.0222, 0.9999], ["Ge", 0.0196, 0.7401, 0.0035], ["Ge", 0.2305, 0.5286, 0.0063], ["Ge", 0.5201, 0.2341, 0.0097], ["Ge", 0.7148, 0.0136, 0.9948], ["Ge", 0.5113, 0.7237, 0.9988], ["Ge", 0.7369, 0.522, 0.9961], ["O", 0.1938, 0.4995, 0.646], ["O", 0.2011, 0.7513, 0.4957], ["O", 0.0959, 0.9906, 0.5018], ["O", 0.8999, 0.5051, 0.7232], ["O", 0.3183, 0.9506, 0.8699], ["Al", 0.0393, 0.562, 0.7272], ["O", 0.1061, 0.2542, 0.884], ["O", 0.4942, 0.1717, 0.8204], ["O", 0.8682, 0.8738, 0.8777], ["O", 0.343, 0.9709, 0.959], ["Al", 0.136, 0.7876, 0.7792], ["O", 0.3135, 0.3555, 0.5878], ["O", 0.0302, 0.5746, 0.4881], ["Al", 0.1104, 0.1315, 0.5284], ["Al", 0.4471, 0.0026, 0.7454], ["O", 0.4538, 0.7373, 0.9474], ["O", 0.329, 0.7368, 0.63], ["O", 0.6817, 0.0481, 0.5635], ["O", 0.8806, 0.3709, 0.8794], ["Al", 0.233, 0.6435, 0.6638], ["O", 0.1493, 0.4592, 0.7266], ["Al", 0.5208, 0.5576, 0.5478], ["O", 0.0514, 0.1478, 0.7971], ["O", 0.6166, 0.1328, 0.984], ["Al", 0.5321, 0.6957, 0.9007], ["Al", 0.755, 0.1923, 0.6485], ["O", 0.4472, 0.3004, 0.9668], ["O", 0.6694, 0.7766, 0.4863], ["O", 0.9901, 0.909, 0.679], ["Al", 0.6256, 0.9764, 0.6095], ["Al", 0.2353, 0.3091, 0.8581], ["Al", 0.1371, 0.9513, 0.6939], ["O", 0.4526, 0.8981, 0.7059], ["Al", 0.2862, 0.0065, 0.6035], ["Al", 0.0442, 0.6437, 0.5365], ["O", 0.0889, 0.9729, 0.8589], ["Al", 0.6557, 0.4385, 0.8984], ["O", 0.6569, 0.8394, 0.797], ["O", 0.7472, 0.1879, 0.5077], ["O", 0.152, 0.5726, 0.5645], ["O", 0.1812, 0.2248, 0.4944], ["Al", 0.4666, 0.3407, 0.5973], ["O", 0.2392, 0.2701, 0.6668], ["Al", 0.9674, 0.1639, 0.7075], ["Al", 0.3751, 0.4879, 0.9111], ["Al", 0.6485, 0.7356, 0.5368], ["Al", 0.6121, 0.1572, 0.8601], ["O", 0.8297, 0.2105, 0.601], ["Al", 0.5255, 0.8366, 0.8314], ["O", 0.2158, 0.4125, 0.8202], ["O", 0.6073, 0.2898, 0.8942], ["O", 0.9679, 0.1775, 0.5425], ["Al", 0.799, 0.5501, 0.5735], ["O", 0.8837, 0.4293, 0.5741], ["Al", 0.1667, 0.6093, 0.9231], ["O", 0.3822, 0.8805, 0.4676], ["O", 0.8933, 0.6614, 0.5556], ["O", 0.3793, 0.3368, 0.4583], ["O", 0.8953, 0.9709, 0.5888], ["O", 0.9982, 0.8412, 0.8027], ["O", 0.6367, 0.6363, 0.986], ["O", 0.9381, 0.2333, 0.9513], ["O", 0.2542, 0.161, 0.8395], ["Al", 0.9401, 0.9571, 0.8375], ["O", 0.0986, 0.0906, 0.7174], ["O", 0.4966, 0.7144, 0.5546], ["O", 0.8817, 0.2366, 0.7485], ["Al", 0.5926, 0.3628, 0.6946], ["O", 0.0523, 0.654, 0.7705], ["Al", 0.4479, 0.5627, 0.7338], ["Al", 0.9105, 0.4947, 0.9084], ["Al", 0.4, 0.8032, 0.585], ["O", 0.598, 0.3193, 0.7456], ["O", 0.3027, 0.0477, 0.7708], ["Al", 0.8641, 0.3629, 0.7131], ["Al", 0.1649, 0.8661, 0.5294], ["O", 0.7263, 0.952, 0.9449], ["O", 0.5334, 0.8757, 0.8893], ["O", 0.6937, 0.5055, 0.8529], ["O", 0.9935, 0.3071, 0.6837], ["Al", 0.1891, 0.4529, 0.5919], ["O", 0.7676, 0.4804, 0.941], ["Al", 0.9509, 0.7602, 0.6837], ["Al", 0.7636, 0.6351, 0.8539], ["O", 0.6732, 0.5793, 0.5408], ["O", 0.4802, 0.923, 0.6063], ["O", 0.5645, 0.6542, 0.7506], ["Al", 0.3426, 0.2722, 0.7105], ["Al", 0.6038, 0.1523, 0.5303], ["Al", 0.6956, 0.9916, 0.7974], ["O", 0.5197, 0.0731, 0.4945], ["Al", 0.3266, 0.639, 0.8296], ["O", 0.3431, 0.5678, 0.7807], ["O", 0.3841, 0.4145, 0.7275], ["O", 0.5076, 0.4948, 0.5987], ["O", 0.5458, 0.2645, 0.5605], ["Al", 0.4786, 0.1439, 0.6561], ["O", 0.142, 0.116, 0.9775], ["Al", 0.466, 0.2518, 0.9157], ["Al", 0.8724, 0.9588, 0.646], ["O", 0.2298, 0.7653, 0.8226], ["Al", 0.8326, 0.1012, 0.5594], ["O", 0.6819, 0.7342, 0.8857], ["O", 0.8884, 0.8764, 0.4717], ["Al", 0.8781, 0.1695, 0.8024], ["Al", 0.9186, 0.7286, 0.7782], ["Al", 0.8999, 0.8096, 0.5764], ["Al", 0.7181, 0.7566, 0.6314], ["Al", 0.1779, 0.1368, 0.7646], ["Al", 0.5836, 0.5708, 0.6402], ["Al", 0.3678, 0.0605, 0.8242], ["O", 0.37, 0.1351, 0.617], ["O", 0.0758, 0.6655, 0.6845], ["O", 0.2424, 0.2695, 0.7527], ["O", 0.6059, 0.0592, 0.7577], ["O", 0.7241, 0.8082, 0.5766], ["O", 0.4986, 0.302, 0.6531], ["Al", 0.9558, 0.7662, 0.9053], ["Al", 0.6927, 0.7188, 0.7623], ["Al", 0.1932, 0.8598, 0.8668], ["O", 0.1479, 0.6561, 0.9833], ["Al", 0.2621, 0.4272, 0.7681], ["O", 0.8805, 0.3773, 0.4738], ["Al", 0.5989, 0.2052, 0.7789], ["O", 0.3555, 0.6528, 0.6996], ["Al", 0.4337, 0.7761, 0.6757], ["O", 0.4559, 0.9418, 0.8023], ["O", 0.9279, 0.1307, 0.8593], ["O", 0.0492, 0.5141, 0.9274], ["Al", 0.1005, 0.127, 0.8505], ["O", 0.5607, 0.5091, 0.6886], ["O", 0.4829, 0.1073, 0.8988], ["O", 0.8812, 0.7682, 0.6339], ["O", 0.097, 0.3228, 0.6006], ["O", 0.2859, 0.8943, 0.5632], ["O", 0.464, 0.7003, 0.8469], ["O", 0.5235, 0.5301, 0.9104], ["O", 0.721, 0.9096, 0.6482], ["O", 0.1165, 0.7562, 0.9004], ["O", 0.2214, 0.9631, 0.6497], ["O", 0.7291, 0.5952, 0.6228], ["O", 0.849, 0.0131, 0.7943], ["Al", 0.7076, 0.8958, 0.8941], ["O", 0.2801, 0.5111, 0.9535], ["O", 0.172, 0.8526, 0.7331], ["O", 0.8624, 0.0991, 0.673], ["Al", 0.9541, 0.2506, 0.897], ["O", 0.4542, 0.5133, 0.5034], ["O", 0.7423, 0.324, 0.6782], ["Al", 0.2371, 0.2309, 0.6101], ["O", 0.6767, 0.0112, 0.8547], ["O", 0.5666, 0.7238, 0.6494], ["Al", 0.1339, 0.379, 0.6776], ["O", 0.2834, 0.587, 0.8815], ["O", 0.7204, 0.2006, 0.8154], ["O", 0.9383, 0.7821, 0.9594], ["O", 0.3579, 0.3431, 0.8912], ["O", 0.844, 0.7519, 0.7283], ["Al", 0.4212, 0.9685, 0.9116], ["O", 0.623, 0.1098, 0.6425], ["O", 0.0474, 0.8005, 0.5552], ["O", 0.7969, 0.6658, 0.8008], ["O", 0.1866, 0.1105, 0.5769], ["O", 0.4279, 0.1409, 0.7084], ["Al", 0.9496, 0.2985, 0.5804], ["O", 0.8966, 0.6351, 0.8827]]}, "definitions": "The barrier for holes is the channel's valence edge less the insulator's, and that for electrons is the insulator's conduction edge less the channel's. By our own rule, the glass's valence edge passes over one filled level for every 20 anions, which in oxides usually puts it 0.2 to 0.7 eV under the highest, and with nitrogen can put it further. Its conduction edge passes over up to as many empty levels that are spread over fewer than ten atoms.", "run_times": ["r²SCAN and HSE06 on the channel's crystal in our DFT code (8 atoms): 44 s on 16 vCPUs (Intel Xeon).", "melt, quench and vibrations of the glass with PET-MAD, 6 runs (125 atoms): 1,840 to 2,189 s each on 4 vCPUs (Intel Xeon).", "r²SCAN relaxation of the glass in our DFT code, 6 runs (125 atoms): 111 to 282 s each on 16 vCPUs (AMD EPYC, Intel Xeon).", "levels of the glass in our DFT code, once with HSE06 and twice with dielectric-dependent PBE0, 6 runs (125 atoms): 141 to 354 s each on 16 vCPUs (AMD EPYC, Intel Xeon).", "melt and quench of the insulator on the channel with PET-MAD, 10 runs (254 atoms): 666 to 2,299 s each on 16 vCPUs (AMD EPYC, Intel Xeon).", "r²SCAN relaxation of the stack in our DFT code, 10 runs (254 atoms): 163 to 1,017 s each on 16 vCPUs (AMD EPYC, Intel Xeon)."]}